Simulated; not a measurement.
{"formula": "GdPuH2I4", "space_group": "P-6m2", "property": "band gap", "method": {"name": "HSE06, without phonons or spin–orbit coupling", "program": "dft", "known_error": "We have no test on such magnets, and in our tests on four magnetic dioxides of actinides HSE06 missed the measured gap by 0.3 eV on average."}, "notes": ["Whether the gap is direct is judged in the zone of the magnetic cell, which is twice as large as the crystal's primitive cell and folds its bands.", "Spin–orbit coupling, which is left out, splits the 5f bands of plutonium, and may change this gap markedly.", "HSE06 with spin–orbit coupling isn't set up here for magnets.", "The remaining notes are on the crystal's structure and ground state.", "A partly filled 5f shell has several states in r²SCAN, and a calculation can end in one that is up to 0.1 eV per atom above the lowest, with another gap and another ranking of the magnetic orders.", "r²SCAN puts the filled 5f levels of plutonium too high and the empty ones too low, so the real gap may be much wider than r²SCAN's, as it was by 1.5 to 2 eV in our tests of three dioxides. Spin–orbit coupling, which is left out, splits the 5f bands of plutonium, and may change the band gap markedly.", "r²SCAN+rVV10 can choose the wrong magnetic order, or give one to a crystal that really has none."], "caution": "The crystal's structure or ground state is in some doubt; see the notes after the results.", "values": {"band_gap_eV": 2.78, "gap_type": "indirect", "least_direct_gap_eV": 2.98, "band_gap_with_spin_orbit_eV": null}, "structure": {"cell": {"a": 4.045, "c": 15.452}, "sites": [["Gd", "1a", 0, 0, 0], ["Pu", "1b", 0, 0, 0.5], ["H", "1c", "1/3", "2/3", 0], ["H", "1f", "2/3", "1/3", 0.5], ["I", "2h", "1/3", "2/3", 0.3604], ["I", "2i", "2/3", "1/3", 0.1368]], "relaxed_in": "r²SCAN+rVV10", "starting_structure": "a calculated one from the Open Quantum Materials Database"}, "ground_state": {"method": "r²SCAN+rVV10", "program": "dft", "energy_above_hull_meV_per_atom": 0, "band_gap_eV": 0.67, "magnetic_order": "antiferromagnetic"}, "notes_on_the_results": {"notes": ["The remaining notes are on the crystal's structure and ground state.", "The ground state's moments on plutonium are the spins alone, without the orbital moments that spin–orbit coupling brings. The real moments on plutonium, and their order, may be quite different, or they may vanish.", "In its magnetic order, a distortion shifts atoms by up to 0.01 Å, which is averaged out in the structure that is given."]}, "run_times": {"this_property": ["HSE06 single point with band energies, 2 runs (16 atoms, 20 k-points, bands at 6 k-points, spin-polarised): 14 to 37 min each on 16 vCPUs (Intel Xeon).", "PBEsol+U single point, 2 runs (16 atoms, 6 k-points, spin-polarised): 28 to 35 s each on 4 vCPUs (Intel Xeon).", "PBEsol+U search for the lowest filling of the orbitals (16 atoms, 6 k-points, spin-polarised, light settings): 3.9 min on 4 vCPUs (Intel Xeon).", "Together these used 14 vCPU-hours."]}}